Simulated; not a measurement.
{"formula": "ZnIn2Se2S2", "space_group": "P1", "property": "point defect", "of": {"defect": "Se vacancy", "site": ["Se", "1a", 0.9236, 0.8591, 0.2698]}, "method": {"name": "r²SCAN+rVV10 supercell at one k-point, searched from several starting structures in PBEsol, corrected for its size, and set against HSE06's band edges", "program": "VASP 6.6.1, with our DFT code for the band edges and the permittivity, and pydefect 0.10.1 for the correction", "known_error": "Seven anion vacancies' levels were 0.6 eV from measured ones on average; formation energies were 0.5 eV off for Schottky and Frenkel pairs, nearly all in halides, and a like calculation of neutral oxygen vacancies was 0.8 eV off."}, "notes": ["Charges from +2 to −2 were calculated, in a supercell of 49 atoms whose images lie 10.5 Å apart. There, at one mean-value k-point, away from Γ, VASP relaxed 14 defect structures with PBEsol, and then, with r²SCAN+rVV10, the best at each charge that the defect held. A relaxation stops, often at its first step in the second functional, once it is predicted to gain under 4 meV more in the first or 8 meV in the second, and that gain is counted. One that runs out of steps may have up to 50 meV left. The size correction (after Kumagai and Oba) uses a static permittivity of 9.3 to 10.2 by axis. Of two sites it is on the one that is lowest at a charge of +2, by 0.01 eV in PBEsol. Its other charges were started only there, and on another site its levels may differ.", "The remaining notes are on the crystal's structure and ground state.", "The gap in r²SCAN+rVV10 is typically 20 to 30% too narrow, by our tests."], "structure": {"cell": {"a": 5.554, "b": 5.603, "c": 6.878, "alpha": 113.34, "beta": 113.83, "gamma": 89.97}, "sites": [["Zn", "1a", 0, 0, 0], ["In", "1a", 0.5019, 0.4864, 0.0034], ["In", "1a", 0.7421, 0.2404, 0.5018], ["Se", "1a", 0.1322, 0.6447, 0.7328], ["Se", "1a", 0.9236, 0.8591, 0.2698], ["S", "1a", 0.3499, 0.3689, 0.2528], ["S", "1a", 0.6189, 0.0925, 0.7507]], "relaxed_in": "r²SCAN+rVV10", "starting_structure": "a calculated one from the Open Quantum Materials Database"}, "values": {"host_band_gap_eV": 2.18, "stable_charges": [2, 0], "transition_levels": [{"charges": "+2/0", "above_valence_band_eV": 0.56, "below_conduction_band_eV": 1.62}], "formation_energy_with_fermi_level_at_valence_band_top_eV": {"+2": 0.4, "+1": 1.31, "0": 1.52, "-1": 3.81, "-2": 6.08}, "formation_energy_with_fermi_level_in_mid_gap_eV": 1.52, "growth_for_these_energies": {"favours_the_defect": "most", "chemical_potentials_from_elements_at_0_K_eV": {"Se": -0.77}, "in_equilibrium_with": ["the phases into which the crystal would decompose, in its place", "solid ZnIn₂S₄ from the Materials Project", "solid ZnIn₂Se₄ from the Materials Project", "solid InSe from the Materials Project", "solid ZnS from the Materials Project"]}, "opposite_growth": {"chemical_potentials_from_elements_at_0_K_eV": {"Se": 0.0}, "in_equilibrium_with": ["the phases into which the crystal would decompose, in its place", "elemental Se"], "adds_to_formation_energy_eV": 0.77}, "capture_of_a_carrier": {"charge_before": 2, "captures": "electron", "zero_phonon_line_eV": 1.27, "relaxation_energy_eV": 1.24, "mean_phonon_energy_meV": 12, "huang_rhys_factor": 104.9, "classical_barrier_to_nonradiative_capture_eV": 0.0, "emission_peak_if_radiative_eV": null, "emission_width_at_300_K_eV": null}}, "ground_state": {"method": "r²SCAN+rVV10", "program": "our DFT code", "energy_above_hull_meV_per_atom": 18, "magnetic_order": "none"}, "notes_on_the_results": {"notes": ["Aligned by the mean electrostatic potential, HSE06's valence-band top lies 0.31 eV below r²SCAN+rVV10's, and its conduction-band bottom 0.21 eV above r²SCAN+rVV10's, whose gap is 1.67 eV with the supercell's settings. Unless it is said below, a deep level stays put while those edges move, so its depth changes by that edge's shift.", "The level (+2/0) takes more than one electron at once (negative U), and there the charge +1 lies 0.35 eV higher. No negative state was found to be stable in the gap (though the crossing (0/−1) lies only 0.10 eV inside the conduction band).", "At a charge of +2, its nearest Zn (at first 2.46 Å away) moves about 0.6 Å outwards, and its 2 nearest In (at first 2.59 Å away) move about 0.7 Å outwards. At a charge of 0, its nearest Zn (at first 2.46 Å away) moves about 0.55 Å outwards, and its 2 nearest In (at first 2.59 Å away) move about 0.45 Å inwards.", "At a charge of −2 it or the atoms near it can rearrange, but the best such structure that was found misses being stable by 0.20 eV where it comes nearest: its nearest Zn (at first 2.46 Å away) moves about 0.25 Å inwards, and its 2 nearest In (at first 2.59 Å away) move by 0.5 to 0.7 Å inwards.", "These energies put the crystal 18 meV per atom above its competing phases of other formulas, which is within the functional's error, so it is taken as level with them, which narrows the chemical potentials' range or fixes them.", "At a charge of +2 the defect can capture an electron from the conduction-band bottom, which frees 1.27 eV. The atoms then move, by 14.9 amu^½ Å in mass-weighted distance, and give 1.24 eV to phonons, so the emission peaks at 0.03 eV. Of that relaxation, 0.08 eV is the correction for the cell's size, mostly for the ions' polarisation beyond it. The motion and its forces are only those within the cell. By the forces that set off that motion, the phonons' mean energy is 12 meV, and so the Huang–Rhys factor is 105. That makes the band 0.28 eV wide at half its height in the cold, and 0.60 eV at 300 K. The two states' parabolas cross 0.00 eV up, which is the classical barrier to capture without light. Any error in HSE06's gap passes into these energies. This capture is at the level (+2/+1), 0.91 eV above the valence-band top and 1.27 eV below the conduction-band bottom. That isn't among the levels above, since the state at a charge of +1 misses being stable by 0.35 eV where it comes nearest. In that state, with one unpaired electron and 60% of the atoms' spin on two In, one S and one Se, its nearest Zn (at first 2.46 Å away) moves about 0.6 Å outwards, and its 2 nearest In (at first 2.59 Å away) move about 0.1 Å inwards. Stiff modes rule the phonons' mean energy, so the Huang–Rhys factor is a lower bound. By these energies so much of what the capture frees goes to phonons that it would hardly give light, so its peak and width are only for information. In our tests in GaN, this method's emission peaks were 0.15 to 0.9 eV too low."]}, "run_times": {"this_property": ["Our DFT code, r²SCAN single point (7 atoms, 4×4×4 k-mesh): 13 s on 4 vCPUs (AMD EPYC).", "Our DFT code, r²SCAN single point (7 atoms, 294 k-points): 16 s on 16 vCPUs (AMD EPYC).", "Our DFT code, r²SCAN single point with band energies (7 atoms, 4×4×4 k-mesh, bands at 202 k-points): 14 s on 16 vCPUs (AMD EPYC).", "Our DFT code, r²SCAN single point with band energies (7 atoms, 4×4×4 k-mesh, bands at 7 k-points): 12 s on 4 vCPUs (AMD EPYC).", "Our DFT code, HSE06 single point (7 atoms, 4×4×4 k-mesh): 50 s on 16 vCPUs (AMD EPYC).", "Our DFT code, r²SCAN single point with band energies (7 atoms, 150 k-points, bands at 4 k-points): 27 s on 4 vCPUs (Intel Xeon).", "Our DFT code, r²SCAN DFPT Γ-point phonons, permittivity and Born charges with their ground state (7 atoms, 96 k-points, 294-point k-mesh for the density and further k-points of its own for the field's response): 85 s on 16 vCPUs (AMD EPYC).", "pydefect, finite-size charge corrections, 17 runs: 2 to 3 s each on 4 vCPUs, summing to 39 s.", "Its runs, timed or not, include those on the perfect crystal, and any on an element, but not those behind its hull of competing phases."]}}